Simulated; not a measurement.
{"formula": "C14H14MnN2O5S2", "space_group": "C2/c", "property": "surface energy and band edges", "of": {"face": "(1 0 0)", "termination": "H, with N (out of HN) at 0.10 Å, H at 0.42 Å, C at 0.61 Å, C at 0.84 Å, half a plane of C at 1.81 Å, half a plane of C at 2.04 Å, H at 2.16 Å, CH at 2.55 Å, H (out of HN) at 3.69 Å and S at 3.97 Å beneath it as cut"}, "method": {"name": "r²SCAN+rVV10 on a slab", "program": "dft"}, "notes": ["The cut isn't flat, but goes round some atoms.", "The cut breaks 4.1 N–Mn (2.24 Å) bonds per nm², for the two new faces together.", "The slab is bare and stoichiometric. A learned potential (PET-OMat) chose its cut and starting positions, from which r²SCAN+rVV10 relaxed it, with its middle held.", "The remaining notes are on the crystal's structure and ground state.", "Without a U, the gap in r²SCAN+rVV10 of a compound with moments on an open d shell can be several times too narrow.", "r²SCAN+rVV10 can choose the wrong magnetic order, or give one to a crystal that really has none."], "caution": "Some of these results are doubtful; see the notes after them.", "structure": {"cell": {"a": 15.68, "b": 6.307, "c": 15.436, "beta": 93.2}, "sites": [["N", "8f", 0.1342, 0.0135, 0.3078], ["H", "8f", 0.0159, 0.4724, 0.2039], ["H", "8f", 0.0323, 0.2094, 0.4733], ["H", "8f", 0.1365, 0.1146, 0.4982], ["H", "8f", 0.1277, 0.305, 0.837], ["H", "8f", 0.1547, 0.3298, 0.2838], ["H", "8f", 0.2086, 0.1482, 0.6321], ["H", "8f", 0.2341, 0.1844, 0.077], ["Mn", "4e", 0, 0.0274, 0.25], ["C", "8f", 0.0557, 0.1322, 0.6066], ["C", "8f", 0.0862, 0.2162, 0.5216], ["C", "8f", 0.1666, 0.8365, 0.3452], ["C", "8f", 0.1813, 0.1902, 0.3162], ["C", "8f", 0.2098, 0.4808, 0.5935], ["C", "8f", 0.2433, 0.1686, 0.8936], ["C", "8f", 0.2417, 0.2986, 0.6358], ["O", "4e", 0, 0.3764, 0.25], ["O", "8f", 0.0277, 0.257, 0.662], ["O", "8f", 0.0582, 0.0654, 0.1181], ["S", "8f", 0.1184, 0.4888, 0.5244]], "relaxed_in": "r²SCAN+rVV10", "starting_structure": "a measured one from the Crystallography Open Database", "slab": {"atoms": 228, "thickness_A": 23.5, "surface_cell": {"a": 6.31, "b": 15.44, "gamma": 90.0}}}, "values": {"surface_energy_J_per_m2": null, "ionisation_energy_eV": null, "electron_affinity_eV": null}, "ground_state": {"method": "r²SCAN+rVV10", "program": "dft", "energy_above_hull_meV_per_atom": 196, "magnetic_order": "ferromagnetic", "kind_of_order_is_decided_in_this_method": false}, "notes_on_the_results": {"notes": ["More than 3.5 Å below the face, neighbouring atoms move 1.0 Å against each other as the slab relaxes, so it may no longer be a piece of this crystal. So its figures are unreliable, and none is given as a value.", "The remaining notes are on the crystal's structure and ground state.", "The magnetic order is undecided, since the lowest states are too close to rank with confidence.", "The gap depends on the order: in r²SCAN+rVV10 and on the same k-points, another state, with opposed spins and no net moment, has a gap that is 0.06 eV wider."], "on_the_method": {"known_error": "None applies, since it gives no value."}}, "run_times": {"this_property": ["The learned potential PET-OMat, first guess at the structure, which DFT may not use (76 atoms): 14 s on 4 vCPUs (Intel Xeon).", "The learned potential PET-OMat, screening and relaxations of candidate slabs, 4 runs: from 8 s (at most 96 atoms) to 18 min (at most 200 atoms, 6 faces) on 16 vCPUs (AMD EPYC), summing to 26 min.", "r²SCAN+rVV10 relaxation in a fixed cell, 4 runs (6 k-points, spin-polarised, cell with vacuum): from 71 s (76 atoms, 8 steps) to 16 min (228 atoms, 24 steps) on 16 vCPUs (Intel Xeon), summing to 23 min.", "r²SCAN+rVV10 single point, 7 runs (spin-polarised): from 15 s (76 atoms, 32 k-points) to 3.8 min (228 atoms, 8 k-points, cell with vacuum) on 16 vCPUs, summing to 7.3 min.", "r²SCAN+rVV10 single point with band energies, 3 runs (spin-polarised): from 9 s (76 atoms, 12 k-points, bands at 1 k-point) to 4.0 min (152 atoms, 12 k-points, bands at 20 k-points, cell with vacuum) on 16 vCPUs, summing to 6.8 min.", "HSE06 single point (76 atoms, 12 k-points, spin-polarised): 51 s on 32 vCPUs (AMD EPYC).", "HSE06 single point (76 atoms, 4 k-points, spin-polarised, cell with vacuum): 2.0 min on 16 vCPUs (Intel Xeon).", "Together these used 18 vCPU-hours.", "These runs were for 2 cuts of its faces together."]}}